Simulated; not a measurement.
{"formula": "SmCrO3", "space_group": "Pnma", "property": "band gap", "method": {"name": "HSE06, without phonons or spin–orbit coupling", "program": "our DFT code", "known_error": "In our tests on 44 magnetic insulators of 3d metals, HSE06 missed the measured gap, mostly an edge of absorption, by 0.7 eV on average, and was usually too wide."}, "notes": ["Real 4f levels can lie within the gap, and absorb light below it.", "Excitations within a partly filled d shell can absorb light far below this gap.", "Coordinates of k are in the reciprocal axes of the conventional cell.", "The remaining notes are on the crystal's structure and ground state.", "Sm is calculated as trivalent, with its 4f electrons held in the core, so their moment and levels are left out. Its PAW file is pslibrary's, regenerated with an added f projector that was set by agreement with VASP.", "Sm's empty 4f level may really lie below the conduction band, and narrow the gap.", "r²SCAN+U can choose the wrong magnetic order, or give one to a crystal that really has none."], "caution": "The crystal's structure or ground state is in some doubt; see the notes after the results.", "structure": {"cell": {"a": 5.534, "b": 7.648, "c": 5.35}, "sites": [["Sm", "4c", 0.0565, 0.25, 0.4862], ["Cr", "4a", 0, 0, 0], ["O", "4c", 0.475, 0.25, 0.5904], ["O", "8d", 0.205, 0.5475, 0.7027]], "relaxed_in": "r²SCAN+U (U = 1 eV on Cr)", "starting_structure": "a calculated one from the Materials Project"}, "values": {"band_gap_eV": 4.4, "gap_type": "indirect", "valence_top_at": "zone-boundary point k = (0.5, 0, 0.5)", "conduction_bottom_at": "Γ", "least_direct_gap_eV": 4.49, "least_direct_gap_at": "zone-boundary point k = (0.5, 0, 0.5)", "sizes_of_the_largest_moments_within_atomic_spheres_μB": {"Cr": 2.41}}, "ground_state": {"method": "r²SCAN+U", "program": "our DFT code", "energy_above_hull_meV_per_atom": 0, "band_gap_eV": 2.96, "magnetic_order_without_4f_moments": "antiferromagnetic"}, "notes_on_the_results": {"notes": ["The remaining notes are on the crystal's structure and ground state.", "Learned potentials relaxed some other structures of this formula and put them higher, and DFT didn't calculate them, so one may still be lower."]}, "run_times": {"this_property": ["Our DFT code, HSE06 single point with band energies (20 atoms, 32 k-points, bands at 2 k-points, spin-polarised): 3.4 min on 16 vCPUs (AMD EPYC)."]}}